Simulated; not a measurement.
{"formula": "CrNi5Ir6", "space_group": "C2/m", "property": "Mössbauer parameters", "of": {"nucleus": "193Ir"}, "method": {"name": "r²SCAN", "program": "dft", "known_error": "These runs use the DFT code's usual PAW data, as the ground state did."}, "notes": ["The hyperfine field rests on the calculated magnetic order, leaves out its orbital and dipolar parts, which can be as large, and isn't given as a value. It has hardly been tested at this nucleus, and may be several times off.", "Spin–orbit coupling is left out, which can move the gradients at and beside Ir. In our tests it moved some heavy elements' by next to nothing, and Bi's in Bi₂Se₃ by over half.", "The gradients are those of the magnetic state, whose order, uneven filling of the orbitals or slight distortion can give a site a gradient or an asymmetry that the structure's symmetry forbids.", "The remaining notes are on the crystal's structure and ground state.", "r²SCAN puts the magnetic metals Cr, Fe and Co too low in energy beside many of their compounds, so one that has been made can seem unstable, most of all where that element is among its competing phases.", "r²SCAN can give a metal moments that are too large, or that the real one lacks, and can choose the wrong order."], "caution": "The crystal's structure or ground state is in some doubt; see the notes after the results.", "structure": {"cell": {"a": 12.795, "b": 5.326, "c": 4.441, "beta": 93.02}, "sites": [["Cr", "2a", 0, 0, 0], ["Ni", "2b", 0, 0.5, 0], ["Ni", "4i", 0.1629, 0, 0.6687], ["Ni", "4i", 0.3338, 0, 0.3326], ["Ir", "4h", 0, 0.2521, 0.5], ["Ir", "8j", 0.1673, 0.2507, 0.1675]], "relaxed_in": "r²SCAN", "starting_structure": "a calculated one from the Alexandria database"}, "values": {"sites": {"Ir1": {"isomer_shift_mm_per_s": 0.83, "quadrupole_splitting_mm_per_s": 1.3, "Vzz_1e21_V_per_m2": 8.36, "asymmetry": 0.17, "Vzz_axis": "at 39° to its shortest bond (to Ni)", "contact_hyperfine_field_T": null}, "Ir2": {"isomer_shift_mm_per_s": 0.67, "quadrupole_splitting_mm_per_s": 1.23, "Vzz_1e21_V_per_m2": 7.89, "asymmetry": 0.25, "Vzz_axis": "at 42° to its shortest bond (to Ni)", "contact_hyperfine_field_T": null}}, "mean_isomer_shift_mm_per_s": 0.72}, "ground_state": {"method": "r²SCAN", "program": "dft", "energy_above_hull_meV_per_atom": 92, "magnetic_order": "ferrimagnetic", "kind_of_order_is_decided_in_this_method": false}, "notes_on_the_results": {"notes": ["The parameters are for atoms at rest. Velocities are for the γ ray of 73 keV. The splitting has the sign of eQVzz, for the ground level's tabulated quadrupole moment Q of +751 mb (Stone, IAEA, INDC(NDS)-0833, 2021). A site's number counts its element's sites in the structure's order.", "At Ir1 the calculation gives a contact hyperfine field of +8.6 T, counted as positive along the crystal's net spin moment.", "At Ir2 the calculation gives a contact hyperfine field of +5.4 T, counted as positive along the crystal's net spin moment.", "By Löwdin's projections in the DFT code, Ir1's d orbitals hold 7.97 electrons, and dxy + dx²−y² − (dxz + dyz)/2 − dz² is −0.09, with z along the axis of Vzz; Ir2's d orbitals hold 7.98 electrons, and dxy + dx²−y² − (dxz + dyz)/2 − dz² is −0.10, with z along the axis of Vzz. These counts move charge from anions to cations, so they compare only between sites with like neighbours, and to about 0.03 electron. A positive imbalance makes Vzz more positive, but uneven p orbitals, which aren't counted, often outweigh it.", "The isomer shift is against Ir metal, from the density at the nucleus by a straight line that is fitted to the measured shifts of 7 sites. So few sites make the known error itself unsure, and five of them are complex ions, which we calculated in salts of our own choice.", "The remaining notes are on the crystal's structure and ground state.", "The magnetic order is undecided, since the lowest states are too close to rank with confidence."]}, "run_times": {"this_property": ["r²SCAN single point with electric field gradients (12 atoms, 1,152 k-points, spin-polarised): 2.1 min on 16 vCPUs (Intel Xeon).", "r²SCAN single point with electric field gradients on a coarser k-mesh as a check (12 atoms, 576 k-points, spin-polarised): 1.8 min on 16 vCPUs (Intel Xeon).", "r²SCAN single point (12 atoms, 576 k-points, spin-polarised): 2.9 min on 16 vCPUs (Intel Xeon).", "Together these used 1.8 vCPU-hours."]}}